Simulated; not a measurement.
{"formula": "BaPd3In2", "space_group": "P6/mmm", "property": "relaxed structure and formation energy", "method": {"name": "r²SCAN", "program": "dft", "known_error": "On alloys and other crystals with few anions or none in our tests, it missed measured formation enthalpies by 0.05 eV per atom and volumes by 1.5% on average. Its competing phases and elements may have used any of our builds. Put on one zero, their energies agreed within 0.13 meV per atom in nine of ten, but about one magnetic run in fifty ended in another state."}, "notes": ["A learned potential took the relaxation's first steps, and DFT finished it. No distortion of lower symmetry was looked for, except any that an order of spins or orbitals brings, so the crystal may be unstable against one.", "The hull is built from a list of measured and predicted phases of these elements, in the same method. Most of those were relaxed by a learned potential and then loosely by DFT, which in a few left the potential's cell as it was.", "In our tests the cohesive energies of 22 transition metals missed by 0.4 eV per atom on average, and a compound carries its elements' errors in proportion.", "The states at the Fermi level are averaged over about 0.1 eV.", "The formation energy is relative to bcc Ba, fcc Pd (ferromagnetic in r²SCAN, unlike the real metal; the moments lower that metal by about 10 meV per Pd atom) and tetragonal In."], "values": {"formation_energy_eV_per_atom": -0.69, "energy_above_hull_meV_per_atom": 16, "cohesive_energy_eV_per_atom": 3.88, "band_gap_eV": 0.0, "states_at_fermi_level_per_eV_per_atom": 0.26, "unenhanced_sommerfeld_coefficient_mJ_per_K2_per_mol_of_atoms": 0.61, "density_g_per_cm3": 8.63, "volume_Å3_per_atom": 22.01, "magnetic_order": "none", "dimensions_of_bonding": 3, "is_polar": false, "nearest_neighbours_Å": {"Pd–In": 2.74, "Ba–In": 3.46}, "neighbours": {"Ba": "6 In at 3.46 Å, 12 Pd at 3.67 Å and 2 Ba at 4.24 Å", "Pd": "4 In at 2.74 Å, 4 Pd at 3.00 Å and 4 Ba at 3.67 Å [icosahedron]", "In": "6 Pd at 2.74 Å, 3 Ba at 3.46 Å and 3 In at 3.46 Å"}, "lowest_mixture_of_other_formulas": [{"formula": "BaPd2In", "space_group": "Pmmn", "share_of_atoms": 0.462, "formation_energy_eV_per_atom": -0.701, "structure_is_from": "OQMD"}, {"formula": "Pd13In9", "space_group": "P-3m1", "share_of_atoms": 0.282, "formation_energy_eV_per_atom": -0.588, "structure_is_by_analogy": true}, {"formula": "BaPd2In2", "space_group": "P4/nmm", "share_of_atoms": 0.256, "formation_energy_eV_per_atom": -0.68, "structure_is_from": "Alexandria"}], "energy_above_that_mixture_meV_per_atom": -26}, "structure": {"cell": {"a": 5.999, "c": 4.239}, "sites": [["Ba", "1a", 0, 0, 0], ["Pd", "3g", 0.5, 0, 0.5], ["In", "2c", "1/3", "2/3", 0]], "relaxed_in": "r²SCAN", "before_relaxation": {"source": "a calculated one from the Alexandria database", "space_group": "P6/mmm", "cell": {"a": 6.002, "c": 4.334}, "sites": [["Ba", "1a", 0, 0, 0], ["Pd", "3g", 0.5, 0, 0.5], ["In", "2c", "1/3", "2/3", 0]]}}, "notes_on_the_results": {"notes": ["The crystal lies 16 meV per atom above another structure of this formula, one from our own calculations in space group P6mm. That structure has a formation energy of −0.707 eV per atom and 22.0 Å³ per atom, and is listed with 6 atoms in its primitive cell. On its own mesh of k-points, that structure's gap is zero in r²SCAN.", "The relaxed crystal is itself among the listed phases, one from Alexandria.", "No lower state came from starting with parallel spins."]}, "run_times": {"relaxation_and_ground_state": ["The learned potential PET-MAD, first guess at the structure, which DFT may not use (6 atoms): 16 s on 4 vCPUs (AMD EPYC).", "r²SCAN single point, 5 runs (6 atoms): from 4 s (288 k-points, light settings) to 14 s (96 k-points, spin-polarised) on 4 vCPUs (Intel Xeon), summing to 46 s.", "r²SCAN relaxation (6 atoms, 324 k-points, 6 steps): 11 s on 16 vCPUs (AMD EPYC).", "r²SCAN relaxation (6 atoms, 972 k-points, 5 steps): 17 s on 4 vCPUs (Intel Xeon 6975P-C).", "r²SCAN single point with band energies (6 atoms, 441 k-points, bands at 164 k-points): 11 s on 4 vCPUs (AMD EPYC 9R45).", "Together these used 8.9 vCPU-minutes."]}}